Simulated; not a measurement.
{"material": "amorphous B₅₈Si₄₂ at 2.279 g/cm³", "nominal_atomic_percent": {"B": 58.0, "Si": 42.0}, "how_its_cells_were_made": "Learned potentials (NEPs) cooled 6 melts of about 100 atoms (starting temperature 2200 to 2500 K) at 4.8 to 5.4 K/ps, at the stated density. Of several coolings of each, the amorphous one of lowest energy was annealed by the learned potential PET-MAD. The amorphous ones were 6 from NEP89. VASP, in r²SCAN+rVV10 without spin, then relaxed each glass's atoms at 0 K. Springs hindered gas molecules from forming while it was hot. The density is an input. So fast a quench leaves far more dangling bonds than a real film has, and the composition may really crystallise or unmix.", "cells": 6, "density": {"method": "It's an input.", "g_per_cm3": 2.28}, "pressure": {"method": "The static pressure at that density, in r²SCAN+rVV10 by our DFT code.", "known_error": "It was within 1.5 GPa of VASP's in 19 films. It depends on the quench, and isn't a prediction of a deposited film's stress.", "gpa": -4.5}, "thermal_conductivity": {"method": "Calculated by the harmonic theory of Allen and Feldman, in r²SCAN+rVV10 without spin, by our plane-wave PAW DFT code. That relaxed each cell's atoms again at its volume, to 0.003 eV/Å, and found its force constants by perturbation theory, at 500 eV and the k-point (¼, ¼, ¼). They were interpolated to 4×4×4 wavevectors. The long-ranged forces of the Born charges are left out in every cell, where the filled and empty levels at that k-point, which may be a defect's, lie within 0.5 eV, and the levels there are smeared by 0.05 eV. A mode's diffusivity sums its couplings to the others by the heat flux, and we gave that sum's delta function a Gaussian's standard deviation of 1.4 to 1.5 meV, which is four spacings of the lower half of the modes. The modes have Bose–Einstein statistics, and the structure is frozen at every temperature. Anharmonicity, the long free paths of sound waves, any electrons' heat and a film's interfaces are left out.", "known_error": "It failed its check, and can read far too low. For 17 films of silicon nitride, silicon and carbon at room temperature, it gave a median 0.7 of the measured value, and 0.4 to 1.0 for eight in ten. It told them apart no better than one constant does. Hydrogenated silicon came out at a third of the measured value, and a bulk diamond-like carbon at under a tenth. Three carbon films read 0.8 to 1.5 at room temperature, and 0.4 to 0.9 at 100 K.", "numerical_tests": "In tests on ten networks' cells, more k-points moved the value at 300 K by 1% or less, and the Born charges' forces by up to 3%. Twice the atoms raised silicon's by 11%. VASP's force constants, with our own sum, agreed within about 1% in one cell.", "cautions": ["Some of these results are doubtful; see the notes after them."], "at_300_k_w_per_m_k": 0.782, "its_standard_error_over_the_cells": 0.01, "by_cell_at_300_k_w_per_m_k": {"1": 0.758, "2": 0.755, "3": 0.823, "4": 0.818, "5": 0.765, "6": 0.77}, "thermal_diffusivity_at_300_k_mm2_per_s": 0.38, "by_temperature_w_per_m_k": {"100 K": 0.396, "150 K": 0.564, "200 K": 0.67, "250 K": 0.737, "300 K": 0.782, "400 K": 0.833, "500 K": 0.86, "600 K": 0.876}, "notes_on_the_results": {"cautions": ["In cell 4, some interpolated modes away from Γ are imaginary, and are left out.", "In cells 1 and 4, halving or doubling the Gaussian changes the value at 300 K by 10 to 11%.", "In every cell, halving or doubling the Gaussian changes the value at 100 K by 13 to 21%."]}}, "minimum_thermal_conductivity": {"method": "Cahill and Pohl's formula, for comparison, with the speeds of sound from Voigt's averages of VASP's r²SCAN+rVV10 elastic constants. For those a learned potential proposed how the ions follow a strain.", "known_error": "For 17 films, the value at 300 K was a median 0.75 of the measured one, and 0.55 to 1.5 for eight in ten. It told them apart no better than one constant does.", "longitudinal_and_transverse_speeds_km_per_s": [8.98, 5.45], "at_300_k_w_per_m_k": 1.4, "at_high_temperature_w_per_m_k": 2.0}, "thermodynamics": {"method": "Our harmonic sums over the same r²SCAN+rVV10 modes of our DFT code, at constant volume.", "known_error": "They weren't checked against measurements. They leave out anharmonicity, expansion, the glass transition and the configurational entropy.", "heat_capacity_j_per_g_k": {"100 K": 0.259, "150 K": 0.464, "200 K": 0.643, "250 K": 0.788, "300 K": 0.902, "400 K": 1.06, "500 K": 1.15, "600 K": 1.21}, "vibrational_entropy_at_300_k_j_per_k_and_mole_of_atoms": 13.4, "zero_point_energy_mev_per_atom": 89.1}, "vibrations": {"method": "Our sums over the same harmonic r²SCAN+rVV10 modes and Allen–Feldman diffusivities of our DFT code, with the cells pooled. A participation ratio is 1 where all atoms share a mode's energy equally.", "known_error": "They weren't checked against measurements. In four cells of various glasses, VASP's wavenumbers agreed within about 5 cm⁻¹ (root mean square). So small a cell describes the lowest band poorly, and overstates a localised mode's participation ratio.", "columns": ["per cent of the modes", "their mean diffusivity in mm²/s", "per cent of the conductivity at 300 K", "their mean participation ratio at Γ"], "by_wavenumber_per_cm": {"0 to 100": [1.7, 2.027, 13.3, 0.1], "100 to 200": [11.7, 0.692, 31.2, 0.31], "200 to 300": [14.8, 0.486, 25.8, 0.35], "300 to 400": [15.0, 0.366, 17.6, 0.4], "400 to 500": [14.6, 0.2, 8.2, 0.36], "500 to 600": [10.7, 0.086, 2.2, 0.25], "600 to 700": [9.9, 0.056, 1.1, 0.19], "700 to 800": [8.6, 0.036, 0.5, 0.14], "800 to 900": [7.9, 0.024, 0.2, 0.1], "900 to 1000": [4.1, 0.012, 0.0, 0.06], "1000 to 1100": [0.7, 0.004, 0.0, 0.03], "1100 to 1200": [0.4, 0.004, 0.0, 0.03], "1200 to 1300": [0.1, 0.0, 0.0, 0.02]}}, "run_times": ["r²SCAN+rVV10 relaxation, perturbation theory and Allen–Feldman sums in our DFT code, 6 runs (100 atoms): 307 to 488 s each on 16 vCPUs (AMD EPYC)."]}